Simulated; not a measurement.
{"formula": "CuInS2", "space_group": "I-42d", "property": "an insulator's quasiparticle gap, as photoemission measures it", "method": {"name": "G₀W₀, starting from the crystal as relaxed in r²SCAN", "program": "dft", "settings": {"start": "HSE06"}, "as_run": ["G₀W₀ from HSE06, by the DFT code, on the structure that r²SCAN relaxed in the DFT code, with the screening's full dependence on frequency and without spin–orbit coupling or phonons."], "by_quantity": ["band gap, least direct gap: G₀W₀ from HSE06"], "in_general": "One step of many-body perturbation theory corrects a starting functional's band edges for screened exchange and correlation. Excitons, phonons and spin–orbit coupling, which usually lower absorption edges, are left out. Started from r²SCAN it averaged 0.1 eV above 24 simple solids' measured gaps, and started from HSE06 0.3, scattering by 0.2. Those tests extrapolated the basis, where this calculation takes the DFT code's correction for it, and their errors needn't hold where compact d or f levels form a band edge. The DFT code calculates the quasiparticle levels. Our own scripts extrapolate them in k-points, apply the DFT code's correction for the incomplete basis, interpolate the corrections onto the crystal's denser bands, and for heavy atoms may estimate spin–orbit coupling from its effect in r²SCAN."}, "notes": ["G₀W₀ from HSE06, by the DFT code, on the structure that r²SCAN relaxed in the DFT code, with the screening's full dependence on frequency and without spin–orbit coupling or phonons."], "caution": "Some of these results are doubtful; see the notes after them.", "structure": {"cell": {"a": 5.521, "c": 11.132}, "sites": [["Cu", "4a", 0, 0, 0], ["In", "4b", 0, 0, 0.5], ["S", "8d", 0.2217, 0.25, 0.125]], "relaxed_in": "r²SCAN", "starting_structure": "a measured one from the Crystallography Open Database"}, "values": {"band_gap_by_G₀W₀_from_HSE06_in_eV": 1.48, "least_direct_gap_by_G₀W₀_from_HSE06_in_eV": 1.48, "excess_of_the_least_direct_gap_over_the_band_gap_by_G₀W₀_from_HSE06_in_eV": 0}, "notes_on_the_results": {"notes": ["Band gap by G₀W₀: 1.48 eV, direct, at Γ.", "In HSE06, G₀W₀'s two edge states lie 1.20 eV apart. With bare exact exchange in place of HSE06's exchange and correlation they would lie 8.5 eV apart, so screening takes back 7.0 eV. The quasiparticles' weights Z are 0.75 at the top and 0.80 at the bottom.", "Convergence: 75 k-points, with the screening and the empty bands cut off at 100 eV, give an unconverged 1.01 eV between the final edge states. Extrapolating the mesh, from 32 and 75 points, changes that by +0.03 eV. The DFT code's own correction for the incomplete basis, taken from two further runs on that finer mesh, one without it and one with it and with the program's own choice of bands and screening cutoff, changes those states' separation by +0.44 eV. The numerical error is about ±0.25 eV, mostly from the basis. That error's share from the basis isn't measured for this crystal, but is taken as 40% of the correction, and at least 0.25 eV.", "The compact d levels of Cu converge very slowly with the basis in GW, so where they form a band edge, the gap rests on the DFT code's correction for that basis, and may be off by a few tenths of an eV. Spin–orbit coupling narrows r²SCAN's gap by 0.03 eV."], "on_the_method": {"caveats": ["The compact d levels of Cu converge very slowly with the basis in GW, so where they form a band edge, the gap rests on the DFT code's correction for that basis, and may be off by a few tenths of an eV.", "The numerical error is about ±0.25 eV, mostly from the basis. That error's share from the basis isn't measured for this crystal, but is taken as 40% of the correction, and at least 0.25 eV."], "uncertainty_of_the_calculation": {"band gap": "0.25 eV"}}}, "run_times": {"this_calculation": ["G₀W₀@HSE06 quasiparticle energies with their ground state (8 atoms, 32 k-points, 429 bands, 100 eV screening cutoff): 8.0 min on 4 vCPUs (AMD EPYC).", "G₀W₀@HSE06 quasiparticle energies with their ground state (8 atoms, 75 k-points, 429 bands, 100 eV screening cutoff): 4.2 min on 16 vCPUs (AMD EPYC).", "G₀W₀@HSE06 quasiparticle energies without the basis correction, with their ground state (8 atoms, 75 k-points, 429 bands, 100 eV screening cutoff): 1.9 min on 16 vCPUs (Intel Xeon).", "G₀W₀@HSE06 quasiparticle energies with the basis correction, with their ground state (8 atoms, 75 k-points, 267 bands, 100 eV screening cutoff): 1.9 min on 16 vCPUs (Intel Xeon).", "r²SCAN single point with band energies (8 atoms, 147 k-points, bands at 11 k-points): 11 s on 4 vCPUs (Intel Xeon).", "r²SCAN+SOC single point with band energies (8 atoms, 5×5×5 k-mesh, with a search for the band edges over many further k-points): 25 s on 16 vCPUs (AMD EPYC).", "Together these used 2.8 vCPU-hours."]}}